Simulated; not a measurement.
{"formula": "Ni7Cu4Zn", "space_group": "P-1", "property": "relaxed structure and formation energy", "method": {"name": "r²SCAN", "program": "dft", "known_error": "On magnetic metals in our tests, it missed measured formation enthalpies by 0.08 eV per atom and volumes by 2% on average. Its competing phases and elements may have used any of our builds. Put on one zero, their energies agreed within 0.13 meV per atom in nine of ten, but about one magnetic run in fifty ended in another state."}, "notes": ["A learned potential took the relaxation's first steps, and DFT finished it. No distortion of lower symmetry was looked for, except any that an order of spins or orbitals brings, so the crystal may be unstable against one.", "The hull is built from a list of measured and predicted phases of these elements, in the same method. Most of those were relaxed by a learned potential and then loosely by DFT, which in a few left the potential's cell as it was.", "In our tests the cohesive energies of 22 transition metals missed by 0.4 eV per atom on average, and a compound carries its elements' errors in proportion.", "The states at the Fermi level are averaged over about 0.1 eV.", "A label such as Ni1 counts that element's sites, in the structure's order.", "The formation energy is relative to ferromagnetic fcc Ni, fcc Cu and hcp Zn.", "Our list of phases has no other structure of this formula, so none was compared.", "r²SCAN can give a metal moments that are too large, or that the real one lacks, and can choose the wrong order."], "caution": "Some of these results are doubtful; see the notes after them.", "structure": {"cell": {"a": 4.301, "b": 5.001, "c": 6.583, "alpha": 100.98, "beta": 108.79, "gamma": 89.92}, "sites": [["Ni", "1a", 0, 0, 0], ["Ni", "2i", 0.0036, 0.1673, 0.6686], ["Ni", "2i", 0.4952, 0.2466, 0.9977], ["Ni", "2i", 0.5013, 0.4155, 0.6677], ["Cu", "2i", 0.0009, 0.668, 0.6648], ["Cu", "2i", 0.4999, 0.0835, 0.334], ["Zn", "1c", 0, 0.5, 0]], "relaxed_in": "r²SCAN", "before_relaxation": {"source": "a calculated one from the Alexandria database", "space_group": "P-1", "cell": {"a": 4.356, "b": 5.063, "c": 6.662, "alpha": 101, "beta": 108.76, "gamma": 90.05}, "sites": [["Ni", "1a", 0, 0, 0], ["Ni", "2i", 0.0027, 0.1668, 0.6679], ["Ni", "2i", 0.4965, 0.2467, 0.9979], ["Ni", "2i", 0.4999, 0.4153, 0.6679], ["Cu", "2i", 0, 0.6678, 0.6646], ["Cu", "2i", 0.4999, 0.0836, 0.3334], ["Zn", "1c", 0, 0.5, 0]]}}, "values": {"formation_energy_eV_per_atom": 0.009, "energy_above_hull_meV_per_atom": 51, "cohesive_energy_eV_per_atom": 4.13, "band_gap_eV": 0.0, "states_at_fermi_level_per_eV_per_atom": 0.93, "unenhanced_sommerfeld_coefficient_mJ_per_K2_per_mol_of_atoms": 2.2, "density_g_per_cm3": 9.24, "volume_Å3_per_atom": 10.94, "magnetic_order": "ferromagnetic", "kind_of_order_is_decided_in_this_method": false, "net_moment_μB_per_formula_unit": 3.11, "dimensions_of_bonding": 3, "is_polar": false, "nearest_neighbours_Å": {"Ni–Ni": 2.46, "Cu–Cu": 2.48, "Ni–Cu": 2.48, "Ni–Zn": 2.48}, "neighbours": {"Ni1": "6 Ni (2 at 2.47 and 4 at 2.49 Å), 4 Cu at 2.50 Å and 2 Zn at 2.50 Å [cuboctahedron]", "Ni2 and Ni4": "5 Ni at 2.46 to 2.51 Å, 6 Cu at 2.48 to 2.51 Å and 1 Zn at 2.48 to 2.49 Å [cuboctahedron]", "Ni3": "7 Ni at 2.46 to 2.53 Å, 2 Zn at 2.48 and 2.51 Å and 3 Cu (1 at 2.48, 1 at 2.49 and 1 at 2.52 Å) [cuboctahedron]", "Cu1": "3 Cu (2 at 2.48 and 1 at 2.49 Å), 8 Ni at 2.48 to 2.52 Å and 1 Zn at 2.51 Å [cuboctahedron]", "Cu2": "9 Ni at 2.48 to 2.51 Å and 3 Cu (2 at 2.48 and 1 at 2.49 Å) [cuboctahedron]", "Zn": "10 Ni at 2.48 to 2.51 Å and 2 Cu at 2.51 Å [cuboctahedron]"}, "lowest_mixture_of_other_formulas": [{"formula": "Ni", "share_of_atoms": 0.5}, {"formula": "Cu", "share_of_atoms": 0.333}, {"formula": "NiZn", "space_group": "P4/mmm", "share_of_atoms": 0.167, "formation_energy_eV_per_atom": -0.254, "structure_is_from": "the Materials Project"}], "energy_above_that_mixture_meV_per_atom": 51}, "notes_on_the_results": {"notes": ["The magnetic order is undecided, since the lowest states are too close to rank with confidence."]}, "run_times": {"relaxation_and_ground_state": ["The learned potential PET-OMat, first guess at the structure, which DFT may not use (12 atoms): 8 s on 4 vCPUs (AMD EPYC).", "r²SCAN single point (12 atoms, 84 k-points, spin-polarised): 28 s on 4 vCPUs (AMD EPYC).", "r²SCAN single point, 40 runs: from 14 s (12 atoms, 384 k-points, light settings) to 2.9 min (24 atoms, 192 k-points, spin-polarised, light settings) on 16 vCPUs, summing to 44 min.", "r²SCAN relaxation, 3 runs (spin-polarised): from 43 s (12 atoms, 280 k-points, 5 steps) to 3.4 min (24 atoms, 384 k-points, 4 steps) on 16 vCPUs (AMD EPYC), summing to 6.0 min.", "r²SCAN single point, 3 runs (24 atoms, 192 k-points, spin-polarised, light settings): 3.8 to 6.3 min each on 16 vCPUs, summing to 14 min.", "r²SCAN single point with band energies, 3 runs (12 atoms, 768 k-points, spin-polarised): from 78 s (bands at 289 k-points) to 1.7 min (bands at 290 k-points) on 16 vCPUs (AMD EPYC), summing to 4.3 min.", "Together these used 18 vCPU-hours."]}}